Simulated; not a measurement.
{"formula": "LaNiPN", "space_group": "P4/nmm", "property": "surface energy and work function", "of": {"face": "(1 0 1)", "termination": "La, with Ni at 0.59 Å beneath it as cut"}, "method": {"name": "r²SCAN on a slab", "program": "dft", "known_error": "In our r²SCAN tests, work functions were 0.2 eV too low on average and up to 0.7 (37 faces of 16 crystals), and five elements' mean surface energies within 21% of measurement; compounds' are untested."}, "notes": ["The slab has no spin, so any moment that Ni would take up at the face is left out.", "The surface stress is rough: in our test on one face of a metal, it went from 0.8 to 1.9 N/m with the mesh and the thickness.", "The cut breaks 17.6 La–Ni (3.27 Å), 11.8 La–La (3.82 to 3.85 Å), 11.8 La–N (2.71 Å), 11.8 La–P (3.08 Å), 5.9 Ni–Ni (2.70 Å) and 5.9 Ni–P (2.24 Å) bonds per nm², for the two new faces together.", "The slab is bare and stoichiometric. A learned potential (PET-OMat) chose its cut and starting positions, from which r²SCAN relaxed it. A reconstruction may have been missed, and no other thickness was tried."], "values": {"surface_energy_J_per_m2": 1.52, "work_function_eV": 2.04, "tensile_surface_stress_averaged_over_directions_N_per_m": 0.4, "outer_atoms_move_out_from_slab_middle_A": {"La": -0.25}}, "structure": {"origin_choice": 2, "cell": {"a": 3.818, "c": 8.053}, "sites": [["La", "2c", 0.25, 0.25, 0.3298], ["Ni", "2a", 0.75, 0.25, 0], ["P", "2c", 0.25, 0.25, 0.8542], ["N", "2c", 0.25, 0.25, 0.6406]], "relaxed_in": "r²SCAN", "starting_structure": "a calculated one from the Alexandria database", "slab": {"atoms": 24, "thickness_A": 10.4, "surface_cell": {"a": 3.82, "b": 8.91, "gamma": 90.0}}}, "ground_state": {"method": "r²SCAN", "program": "dft", "energy_above_hull_meV_per_atom": 0, "magnetic_order": "none"}, "run_times": {"this_property": ["The learned potential PET-OMat, first guess at the structure, which DFT may not use (8 atoms): 8 s on 4 vCPUs (AMD EPYC).", "The learned potential PET-OMat, screening and relaxations of candidate slabs, 3 runs (at most 112 atoms): from 22 s (1 face) to 3.2 min (13 faces) on 16 vCPUs (Intel Xeon), summing to 4.1 min.", "r²SCAN relaxation in a fixed cell, 3 runs (cell with vacuum): from 11 s (16 atoms, 100 k-points, 5 steps) to 36 s (24 atoms, 50 k-points, 6 steps) on 16 vCPUs (AMD EPYC), summing to 68 s.", "r²SCAN single point, 4 runs: from 18 s (8 atoms, 2,025 k-points) to 44 s (8 atoms, 1,995 k-points) on 4 vCPUs (AMD EPYC), summing to 2.1 min.", "r²SCAN single point, 2 runs (24 atoms, 105 k-points, cell with vacuum): 24 to 25 s each on 16 vCPUs (AMD EPYC).", "Together these used 1.8 vCPU-hours.", "These runs were for 3 cuts of its faces together."]}}